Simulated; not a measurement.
{"formula": "RhCuZn3", "space_group": "Cmcm", "property": "plasma frequency and Fermi velocity", "method": {"name": "r²SCAN", "program": "The DFT code and BoltzTraP2 26.3.1", "known_error": "In our tests on 28 metals, its plasma frequencies missed the measured ones by 13% in the median and were mostly too high, most of all in the magnets Fe and FeSn, at 1.7 and 2.6 times the measured."}, "notes": ["BoltzTraP2 interpolated the bands from 1770 irreducible k-points. The sums over the Fermi surface are at 300 K, without spin–orbit coupling. The plasma frequency is Drude's, unscreened. All electrons are taken to have one mean free path λ, which isn't calculated. Correlations that make electrons heavier are left out."], "structure": {"cell": {"a": 3.868, "b": 17.727, "c": 3.849}, "sites": [["Rh", "4c", 0, 0.1505, 0.25], ["Cu", "4c", 0, 0.3461, 0.25], ["Zn", "4c", 0, 0.5556, 0.25], ["Zn", "4c", 0, 0.7504, 0.25], ["Zn", "4c", 0, 0.9467, 0.25]], "relaxed_in": "r²SCAN", "starting_structure": "a calculated one from the Alexandria database"}, "values": {"plasma_frequency_eV": 5.62, "rms_fermi_velocity_1e5_m_per_s": 7.88, "resistivity_times_mean_free_path_1e-16_ohm_m2": 12.7, "lowest_plasma_frequency_eV": 5.04, "highest_plasma_frequency_eV": 6.15, "resistivity_times_mean_free_path_along_best_axis_1e-16_ohm_m2": 11.2, "resistivity_times_mean_free_path_along_worst_axis_1e-16_ohm_m2": 14.7}, "ground_state": {"method": "r²SCAN", "program": "dft", "energy_above_hull_meV_per_atom": 62, "magnetic_order": "none"}, "notes_on_the_results": {"notes": ["The plasma frequency is 6.15 eV along b, 5.61 along a and 5.04 along c, with a root mean square of 5.62. On their own k-mesh, these sums have 0.26 states per eV and atom at the Fermi level.", "The resistivity times λ is 11.2 × 10⁻¹⁶ Ω m² along b, 12.7 along a and 14.7 along c, with a harmonic mean of 12.7."]}, "run_times": {"this_property": ["r²SCAN single point with band energies, 8 runs (10 atoms, 360 k-points): from 11 s (bands at 282 k-points) to 42 s (bands at 885 k-points) on 16 vCPUs, summing to 2.7 min.", "BoltzTraP2, band interpolation and Boltzmann transport, 4 runs (10 atoms, 7 bands): from 11 s (112 irreducible k-points) to 22 s (1,770 irreducible k-points) on 4 vCPUs (AMD EPYC), summing to 61 s.", "Together these used 47 vCPU-minutes."]}}